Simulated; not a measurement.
{"formula": "SiN2", "space_group": "Pa-3", "property": "Seebeck coefficient against doping and temperature", "of": {"carriers": "holes"}, "method": {"name": "Boltzmann equation at a constant relaxation time, on HSE06's bands with spin–orbit coupling, as our own script fitted them to its levels and r²SCAN's", "program": "The DFT code and BoltzTraP2 26.3.1"}, "notes": ["BoltzTraP2 interpolated the bands from 406 k-points that symmetry leaves distinct, and misses further points near the edges by about 2 meV.", "Each mass is that of one parabolic band with as many holes and the same conductivity or Seebeck coefficient.", "While one sign of carrier conducts, the coefficient depends on how the relaxation time changes with energy, and not on its length. The second set of values has scattering in proportion to the density of states, which in doped crystals missed measurements by more, nearly always falling short, and sometimes had the wrong sign.", "Doping only moves the Fermi level in the static crystal's bands, which is crude at 10²¹ per cm³. Phonon drag and polarons are left out, and whether the crystal can be so doped or so heated isn't calculated.", "The remaining notes are on the crystal's structure and ground state.", "The gap in r²SCAN is typically 20 to 30% too narrow, by our tests."], "caution": "Some of these results are doubtful; see the notes after them.", "structure": {"cell": {"a": 4.44}, "sites": [["Si", "4a", 0, 0, 0], ["N", "8c", 0.4043, 0.4043, 0.4043]], "relaxed_in": "r²SCAN", "starting_structure": "a calculated one from the Open Quantum Materials Database"}, "values": {"net_doping_per_cm3": [1e+18, 1e+19, 1e+20, 1e+21], "seebeck_coefficient_microvolt_per_K": {"300 K": [657, 459, 263, 88], "600 K": [731, 532, 335, 145], "900 K": [772, 574, 376, 182]}, "seebeck_coefficient_with_scattering_by_density_of_states_microvolt_per_K": {"300 K": [616, 419, 230, 76], "600 K": [705, 507, 311, 128], "900 K": [750, 551, 354, 163]}, "conductivity_over_relaxation_time_1e18_per_ohm_m_s": {"300 K": [0.04, 0.4, 4.0, 38], "600 K": [0.039, 0.39, 3.8, 37], "900 K": [0.037, 0.37, 3.7, 36]}, "fermi_level_below_the_valence_band_top_eV": {"300 K": [-0.13, -0.07, -0.01, 0.1], "600 K": [-0.32, -0.2, -0.08, 0.08], "900 K": [-0.52, -0.34, -0.16, 0.05]}, "conductivity_mass_in_electron_masses": {"300 K": [0.7, 0.7, 0.7, 0.74], "600 K": [0.73, 0.73, 0.73, 0.76], "900 K": [0.76, 0.76, 0.76, 0.78]}, "seebeck_mass_in_electron_masses": {"300 K": [3.5, 3.5, 3.5, 3.1], "600 K": [3.1, 3.1, 3.1, 2.9], "900 K": [2.9, 2.9, 2.9, 2.7]}, "highest_power_factor_over_relaxation_time_1e10_W_per_m_K2_s": {"300 K": 36, "600 K": 79, "900 K": 120}, "doping_at_that_power_factor_per_cm3": {"300 K": 4e+20, "600 K": 8e+20, "900 K": 1e+21}, "seebeck_coefficient_at_that_power_factor_microvolt_per_K": {"300 K": 158, "600 K": 160, "900 K": 182}, "gap_of_these_bands_eV": 6.73}, "ground_state": {"method": "r²SCAN", "program": "dft", "energy_above_hull_meV_per_atom": 375, "magnetic_order": "none"}, "notes_on_the_results": {"notes": ["The bands are r²SCAN's, corrected by a fit to HSE06's own levels at 56 k-points. Near the edges the fit misses a point that is left out of it by about 3 meV, on average.", "The bands have a gap of 6.73 eV, against a gap of 5.76 eV in r²SCAN with spin–orbit coupling.", "Within 0.3 eV of their top, the valence bands have maxima at a point near k = (0.32, 0, 0) (6 valleys) and at Γ (one valley, 0.04 eV lower). Here k is in the reciprocal axes of the conventional cell. Valleys with a barrier of under 15 meV between them count as one.", "The highest power factor is sought among the dopings of 10¹⁷ to 10²¹ per cm³ that give the coefficient the carriers' own sign, and leave the Fermi level within 0.5 eV of the gap. At 900 K it is still rising at one of those limits."], "on_the_method": {"known_error": "In our only tests with gaps over 1 eV in r²SCAN, on three oxides and TiCoSb, whose gaps reach 2.2 eV, it fell short of all 14 measured coefficients, typically by a third."}}, "run_times": {"this_property": ["r²SCAN+SOC single point with band energies, 4 runs (12 atoms, 5×5×5 k-mesh): from 6 s (bands at 35 k-points) to 23 s (bands at 111 k-points) on 16 vCPUs, summing to 60 s.", "r²SCAN+SOC single point with band energies, 3 runs (12 atoms, 5×5×5 k-mesh): from 8 s (bands at 10 k-points) to 9 s (bands at 17 k-points) on 4 vCPUs (AMD EPYC), summing to 26 s.", "Gaussian-process model of a hybrid's correction to the bands, 3 runs: 1 to 2 s each on 4 vCPUs (AMD EPYC), summing to 5 s.", "HSE06+SOC single point with band energies, 2 runs (12 atoms, 54 k-points, light settings): 34 s (bands at 20 k-points) and 76 s (bands at 28 k-points) on 16 vCPUs.", "BoltzTraP2, band interpolation and Boltzmann transport (12 atoms, 9 bands, 406 irreducible k-points): 9 s on 4 vCPUs (AMD EPYC).", "BoltzTraP2, band interpolation and search for valleys (12 atoms, 9 bands, 406 irreducible k-points): 3 s on 4 vCPUs (AMD EPYC).", "Together these used 48 vCPU-minutes."]}}